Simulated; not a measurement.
{"material": "Hf0.5Zr0.5O2 with Gd on 6.25% of the cation sites and compensating vacancies on 1.56% of the O sites, stress-free", "series": ["Hf0.5Zr0.5O2 with 2 X on cation sites and 1 anion vacancy, in a cell of 32 formula units, stress-free: the element X changes", "Fluorite oxides with 2 Gd on cation sites and 1 anion vacancy, in a cell of 32 formula units, stress-free: the host changes", "Hf0.5Zr0.5O2 with 2n Gd on cation sites and n anion vacancies, in a cell of 32 formula units, stress-free: the number n changes"], "method": "Plane-wave PAW DFT in our DFT code, with static nuclei, in a neutral periodic cell of 32 formula units, Hf15Zr15Gd2O63. Structures were searched with the learned potential PET-MAD, which also proposed the steps, and relaxed on r²SCAN+rVV10's forces at the k-point (¼, ¼, ¼). Values in r²SCAN, PBEsol and LDA are each relaxed again in that functional, on its own lattice, and HSE06's are single points on the r²SCAN+rVV10 structures. Energies, gaps and charges are taken on four k-points that include Γ, after a search for lower electronic states, which also tries spin in the main method, and in the others if the gap is narrow. A gap is between the last filled and the first empty level there, a defect's included. The smooth cutoff is centred at 570 eV, or 510 eV in HSE06. The cell's edges are free and its angles held. The polar phase's long axis is a, its polar and spacer layers alternate along b, and its polar axis is c. Space groups are those of the pure oxides. The starting state was tested for a plateau by relaxing its atoms further, towards 0.001 eV/Å, and then its cell if they moved, and any fall of over 0.5 meV per formula unit was kept. The reversed states and any minimum on a route weren't tested so. The cations are in one fixed quasi-random arrangement. The 4f shell of Gd is held in the core. Coordinations are Hoppe's effective ones, with their weighted bond lengths. The dopants' and vacancies' sites aren't searched again in the reversed state, so it can differ in energy. Uniform reversal is a climbing elastic band on which the rows of anions along c are held in step, as is the ions' net shift along a and b. The atoms are otherwise free. A barrier is its top over the starting state. That top wasn't tested for a second unstable direction, so a lower way may lie beside it. The polarisation is half the charge that a reversal moves along c, by Berry phases. Those phases, and the images' and the reversed state's energies, are at (¼, ¼, ¼). The steepest slope is the field along c at which the band's own path would run downhill throughout. Nothing is relaxed in a field, so it only estimates the intrinsic coercive field. Real films switch by nuclei and moving walls, at lower fields. The free path holds no atoms, and its barrier depends on the cell's size. It was searched with PET-MAD, on which its way between the saddles rests. The other methods have only the saddle that is highest in the main one.", "known_errors": ["The checks against measurements give mean differences, for r²SCAN+rVV10 unless another method is named. Our marks were set beforehand. A value's is in brackets, and changes between compositions or stresses have to be within 50% of their size, with 80% going the right way.", "The polarisation by the tetragonal route, against spontaneous ones inferred from Y-doped HfO2 films: 12% off on 3 values (mark 20%). This met our marks.", "That polarisation, against √3 times the remanent one of (111) HfO2 films with Ce, Y or Zr: 2.1 times as large on 5 values (mark 20%); the changes are 46% off; 2 of 2 go the right way. This missed our marks. A remanent value counts only the part of a film that is polar and switches.", "The steepest slope of a uniform reversal's energy against its polarisation, on the route where it's least, against the coercive fields along c of (111) HfO2 films with Ce, Y or Zr: 7.7 times as large on 5 values (mark 50%). This missed our marks. Films switch by nuclei and moving walls.", "Barriers have no measured values. Other dopants weren't checked, nor the effects of vacancies or strain.", "VASP's r²SCAN+rVV10 differs by 4% on 22 barriers (of 74 meV per formula unit on average).", "In undoped crystals, on 24 barriers (of 106 meV per formula unit on average), the differences from the RPA are 5% for r²SCAN+rVV10, 7% for r²SCAN, 5% for PBEsol, 9% for LDA and 12% for HSE06.", "The free path is searched twice, the second time harder, and the lower sound one is kept. ", "Our DFT code warns that the Berry phases' mesh is coarse, but 2×2×4 k-points changed 15 polarisations by 0.3% at most.", "Another quasi-random arrangement of the dopants changed 48 uniform barriers by 11% on average, and 37 meV per formula unit at most."], "starting_state": {"r²SCAN+rVV10": {"a_b_c_A": [5.269, 5.058, 5.094], "volume_per_cation_site_A3": 33.94, "by_element": {"Gd": {"coordination": 6.4, "bond_A": 2.294, "bader_charge_e": 2.2}, "Hf": {"coordination": 6.7, "bond_A": 2.132, "bader_charge_e": 2.73}, "Zr": {"coordination": 6.6, "bond_A": 2.142, "bader_charge_e": 2.69}, "O": {"coordination": 3.4, "bond_A": 2.141, "bader_charge_e": -1.36}}, "mean_anion_shifts_from_fluorite_A": {"tetragonal_along_a": 0.347, "polar_along_c": 0.274, "antipolar_along_c": 0.271}}, "gap_eV": {"r²SCAN+rVV10": 3.77, "HSE06": 4.87}}, "uniform_reversal": {"by the tetragonal structure": {"motion": "The threefold oxygens go back through their fluorite sites, and the same layers end polar.", "barrier_meV_per_formula_unit": {"r²SCAN+rVV10": 50.4, "r²SCAN": 50.1, "PBEsol": 47.1, "LDA": 41.2, "HSE06": 48.2}, "polarisation_uC_per_cm2": {"r²SCAN+rVV10": 48.7, "r²SCAN": 46.9, "PBEsol": 49.2, "LDA": 51.0}, "steepest_slope_as_a_field_there_and_back_MV_per_cm": {"r²SCAN+rVV10": [11.2, 7.9], "r²SCAN": [11.8, 7.9], "PBEsol": [11.2, 7.7], "LDA": [9.6, 7.2]}, "reversed_state's_energy_meV_per_formula_unit": {"r²SCAN+rVV10": 21.9, "r²SCAN": 21.4, "PBEsol": 19.6, "LDA": 19.4}, "r²SCAN+rVV10": {"tetragonal_minimum": "a distorted one, in which only 69% of the Hf and Zr that could have eight bonds keep them", "anions'_mean_travel_against_the_cations_A": 0.535, "effective_charge_of_an_anion_over_that_travel_e": -1.96, "images": {"charge_switched_uC_per_cm2": [0.0, 6.2, 12.5, 19.5, 27.3, 35.3, 43.0, 52.7, 62.1, 70.4, 81.5, 90.2, 97.5], "energy_meV_per_formula_unit": [0.0, 6.5, 21.1, 34.6, 39.5, 35.1, 30.4, 36.2, 46.1, 50.3, 42.7, 28.6, 21.9], "largest_force_left_eV_per_A": 0.07}}, "top": {"r²SCAN+rVV10": {"a_b_c_A": [5.226, 5.095, 5.1], "volume_per_cation_site_A3": 33.95, "by_element": {"Gd": {"coordination": 6.9, "bond_A": 2.304, "bader_charge_e": 2.2}, "Hf": {"coordination": 6.3, "bond_A": 2.123, "bader_charge_e": 2.73}, "Zr": {"coordination": 6.4, "bond_A": 2.143, "bader_charge_e": 2.69}, "O": {"coordination": 3.2, "bond_A": 2.141, "bader_charge_e": -1.36}}, "mean_anion_shifts_from_fluorite_A": {"tetragonal_along_a": 0.283, "polar_along_c": -0.106, "antipolar_along_c": -0.087}}, "gap_eV": {"r²SCAN+rVV10": 4.15, "HSE06": 5.26}}}, "with the layers changing roles": {"motion": "The spacer layers turn polar as the polar ones turn into spacers. Halfway is the Pbcn structure, or the tetragonal one where the antipolar shift vanishes.", "barrier_meV_per_formula_unit": {"r²SCAN+rVV10": 48.8, "r²SCAN": 48.1, "PBEsol": 46.0, "LDA": 42.3, "HSE06": 46.2}, "polarisation_uC_per_cm2": {"r²SCAN+rVV10": 48.4, "r²SCAN": 46.2, "PBEsol": 48.7, "LDA": 50.8}, "steepest_slope_as_a_field_there_and_back_MV_per_cm": {"r²SCAN+rVV10": [10.6, 7.9], "r²SCAN": [10.7, 7.7], "PBEsol": [10.3, 7.5], "LDA": [9.7, 7.0]}, "reversed_state's_energy_meV_per_formula_unit": {"r²SCAN+rVV10": 18.8, "r²SCAN": 17.7, "PBEsol": 18.3}, "antipolar_shift_near_halfway_A": {"r²SCAN+rVV10": 0.03, "r²SCAN": 0.03, "PBEsol": 0.02, "LDA": 0.02}, "r²SCAN+rVV10": {"anions'_mean_travel_against_the_cations_A": 0.533, "effective_charge_of_an_anion_over_that_travel_e": -1.96, "images": {"charge_switched_uC_per_cm2": [0.0, 0.3, 1.1, 3.4, 7.0, 11.1, 23.3, 31.2, 52.5, 68.0, 84.7, 96.9], "energy_meV_per_formula_unit": [0.0, 0.0, 0.2, 1.8, 7.0, 15.4, 27.9, 38.7, 43.1, 40.5, 48.8, 33.5, 18.8], "largest_force_left_eV_per_A": 0.07}}, "top": {"r²SCAN+rVV10": {"a_b_c_A": [5.228, 5.095, 5.097], "volume_per_cation_site_A3": 33.94, "by_element": {"Gd": {"coordination": 6.9, "bond_A": 2.306, "bader_charge_e": 2.2}, "Hf": {"coordination": 6.3, "bond_A": 2.125, "bader_charge_e": 2.73}, "Zr": {"coordination": 6.4, "bond_A": 2.142, "bader_charge_e": 2.69}, "O": {"coordination": 3.2, "bond_A": 2.14, "bader_charge_e": -1.36}}, "mean_anion_shifts_from_fluorite_A": {"tetragonal_along_a": 0.282, "polar_along_c": -0.092, "antipolar_along_c": 0.095}}, "gap_eV": {"r²SCAN+rVV10": 4.05, "HSE06": 5.16}}}, "across the cation planes": {"motion": "The threefold oxygens go on through a plane of cations, by the Pbcm structure. That moves charge the opposite way to the other two routes.", "barrier_meV_per_formula_unit": {"r²SCAN+rVV10": 142.4, "r²SCAN": 153.7, "PBEsol": 144.6, "LDA": 142.1, "HSE06": 172.0}, "polarisation_uC_per_cm2": {"r²SCAN+rVV10": 66.0, "r²SCAN": 67.4, "PBEsol": 66.1, "LDA": 66.1}, "steepest_slope_as_a_field_there_and_back_MV_per_cm": {"r²SCAN+rVV10": [16.9, 15.8], "r²SCAN": [17.7, 16.9], "PBEsol": [17.4, 16.5], "LDA": [17.8, 16.6]}, "reversed_state's_energy_meV_per_formula_unit": {"r²SCAN+rVV10": 4.0, "r²SCAN": 4.2, "PBEsol": 3.7, "LDA": 3.4}, "r²SCAN+rVV10": {"anions'_mean_travel_against_the_cations_A": 0.702, "effective_charge_of_an_anion_over_that_travel_e": -2.02, "images": {"charge_switched_uC_per_cm2": [0.0, 7.5, 17.1, 30.2, 47.2, 66.2, 84.6, 100.7, 114.1, 124.4, 132.1], "energy_meV_per_formula_unit": [0.0, 8.3, 39.5, 82.3, 124.2, 142.3, 125.9, 84.2, 39.7, 12.1, 4.0], "largest_force_left_eV_per_A": 0.06}}, "top": {"r²SCAN+rVV10": {"a_b_c_A": [5.299, 5.004, 5.011], "volume_per_cation_site_A3": 33.22, "by_element": {"Gd": {"coordination": 6.4, "bond_A": 2.317, "bader_charge_e": 2.19}, "Hf": {"coordination": 6.2, "bond_A": 2.113, "bader_charge_e": 2.71}, "Zr": {"coordination": 6.1, "bond_A": 2.127, "bader_charge_e": 2.67}, "O": {"coordination": 3.1, "bond_A": 2.114, "bader_charge_e": -1.35}}, "mean_anion_shifts_from_fluorite_A": {"tetragonal_along_a": 0.355, "polar_along_c": 0.617, "antipolar_along_c": 0.617}}, "gap_eV": {"r²SCAN+rVV10": 3.86, "HSE06": 4.89}}}}, "easiest_uniform_route": {"r²SCAN+rVV10": "with the layers changing roles or by the tetragonal structure (within 2 meV)", "r²SCAN": "with the layers changing roles or by the tetragonal structure (within 2 meV)", "PBEsol": "with the layers changing roles or by the tetragonal structure (within 2 meV)", "HSE06": "with the layers changing roles or by the tetragonal structure (within 2 meV)"}, "lowest_free_path_found": {"search": "PET-MAD relaxed 14 paths, towards 3 reversed states. The one that was kept, by its r²SCAN+rVV10 top, began as the route with the layers changing roles, taken as a moving front. It has 2 high summits in PET-MAD, of which r²SCAN+rVV10 refined 1.", "barrier_meV_per_formula_unit": {"r²SCAN+rVV10": 42.0, "r²SCAN": 41.5, "PBEsol": 39.6, "LDA": 36.2, "HSE06": 39.5}, "r²SCAN+rVV10": {"barrier_eV_per_cell": 1.34, "barrier_over_the_lowest_uniform_one": 0.86, "rows_of_oxygen_at_the_top": {"under a fifth of the way": 0, "on their way": 10, "over four fifths of the way": 6}}, "top": {"r²SCAN+rVV10": {"a_b_c_A": [5.227, 5.095, 5.1], "volume_per_cation_site_A3": 33.96, "by_element": {"Gd": {"coordination": 6.9, "bond_A": 2.317, "bader_charge_e": 2.21}, "Hf": {"coordination": 6.3, "bond_A": 2.123, "bader_charge_e": 2.73}, "Zr": {"coordination": 6.5, "bond_A": 2.142, "bader_charge_e": 2.69}, "O": {"coordination": 3.3, "bond_A": 2.14, "bader_charge_e": -1.36}}, "mean_anion_shifts_from_fluorite_A": {"tetragonal_along_a": 0.287, "polar_along_c": -0.093, "antipolar_along_c": 0.106}}, "gap_eV": {"r²SCAN+rVV10": 4.16, "HSE06": 5.27}}}, "changes": {"from": "Hf0.5Zr0.5O2, stress-free", "the barrier to uniform reversal by the tetragonal structure, in meV per formula unit": {"r²SCAN+rVV10": -11.8, "r²SCAN": -11.0, "PBEsol": -12.1, "LDA": -15.7, "HSE06": -11.2, "methods_agree_on_the_sign": "yes"}, "the barrier to uniform reversal with the layers changing roles, in meV per formula unit": "Not compared, as the two cases' bands pass by different structures halfway.", "the barrier to uniform reversal across the cation planes, in meV per formula unit": {"r²SCAN+rVV10": -5.8, "r²SCAN": -8.1, "PBEsol": -7.8, "LDA": -6.2, "HSE06": -9.5, "methods_agree_on_the_sign": "yes"}, "the barrier on the lowest free path found, in meV per formula unit": {"methods_agree_on_the_sign": "yes", "note": "The two paths lead to different reversed states, by different routes, which the methods can rank differently."}, "the polarisation that reverses by the tetragonal structure, in μC/cm²": {"r²SCAN+rVV10": -5.1, "r²SCAN": -5.1, "PBEsol": -5.3, "LDA": -5.7, "methods_agree_on_the_sign": "yes"}, "the polarisation that reverses across the cation planes, in μC/cm²": {"r²SCAN+rVV10": -1.3, "r²SCAN": -1.1, "PBEsol": -0.9, "LDA": -0.6, "methods_agree_on_the_sign": "yes"}}, "r²SCAN+rVV10_structure_at_the_top_with_the_layers_changing_roles": {"cell_A": [[10.455, 0.0, 0.0], [0.0, 10.19, 0.0], [0.0, 0.0, 10.193]], "fractional_positions": {"Gd": "0.9988 0.9942 0.0251; 0.2421 0.5031 0.2743", "Hf": "0.0071 0.9961 0.5256; 0.9982 0.2558 0.7734; 0.0122 0.4903 0.5242; 0.9870 0.7512 0.2755; 0.2630 0.2550 0.5256; 0.2616 0.7557 0.5271; 0.5021 0.2470 0.2795; 0.4940 0.2612 0.7823; 0.5082 0.5201 0.0117; 0.5087 0.4965 0.5251; 0.4947 0.7575 0.2776; 0.7473 0.9926 0.7748; 0.7571 0.2465 0.0144; 0.7603 0.2528 0.5268; 0.7569 0.7508 0.0162", "Zr": "0.9910 0.2508 0.2769; 0.0021 0.5019 0.0203; 0.9968 0.7494 0.7681; 0.2389 0.9957 0.2830; 0.2453 0.9949 0.7731; 0.2362 0.2343 0.0074; 0.2456 0.5020 0.7764; 0.2539 0.7588 0.0310; 0.5010 0.0121 0.0264; 0.5113 0.9991 0.5290; 0.4922 0.7613 0.7772; 0.7427 0.0031 0.2716; 0.7345 0.5012 0.2705; 0.7491 0.4971 0.7701; 0.7581 0.7531 0.5214", "O": "0.1546 0.1141 0.1394; 0.0846 0.1079 0.3789; 0.1692 0.1110 0.6253; 0.1090 0.1274 0.8814; 0.1009 0.3627 0.1418; 0.1405 0.3592 0.4074; 0.1100 0.3689 0.6517; 0.1441 0.3739 0.8948; 0.1514 0.6121 0.1122; 0.0832 0.6139 0.3820; 0.1644 0.6146 0.6283; 0.0919 0.6108 0.8712; 0.1093 0.8571 0.1580; 0.1467 0.8683 0.4064; 0.1063 0.8707 0.6493; 0.1475 0.8658 0.8932; 0.3988 0.1716 0.1245; 0.3417 0.1408 0.3802; 0.4209 0.1435 0.6331; 0.3523 0.1322 0.8787; 0.4002 0.3820 0.3916; 0.3591 0.3861 0.6482; 0.3910 0.3831 0.9126; 0.4021 0.6360 0.1349; 0.3447 0.6536 0.3849; 0.4158 0.6384 0.6333; 0.3511 0.6360 0.8861; 0.3524 0.8941 0.1478; 0.3988 0.8902 0.3997; 0.3592 0.8836 0.6503; 0.3951 0.8859 0.9010; 0.6443 0.1359 0.1407; 0.5932 0.1098 0.3843; 0.6713 0.1071 0.6290; 0.6021 0.1303 0.8864; 0.5604 0.3944 0.1543; 0.6491 0.3628 0.3938; 0.6067 0.3623 0.6449; 0.6432 0.3811 0.8987; 0.6511 0.6290 0.1316; 0.5849 0.6119 0.3802; 0.6648 0.6049 0.6238; 0.6057 0.6320 0.8800; 0.5939 0.8874 0.1517; 0.6471 0.8656 0.3952; 0.6091 0.8653 0.6497; 0.6416 0.8826 0.9040; 0.8885 0.1410 0.1416; 0.8395 0.1360 0.3878; 0.9194 0.1409 0.6310; 0.8499 0.1266 0.8822; 0.8344 0.3855 0.1420; 0.8951 0.3848 0.3990; 0.8606 0.3805 0.6501; 0.8954 0.3691 0.8998; 0.9049 0.6383 0.1289; 0.8321 0.6417 0.3722; 0.9118 0.6349 0.6255; 0.8487 0.6211 0.8870; 0.8435 0.8750 0.1517; 0.8978 0.8824 0.3994; 0.8569 0.8846 0.6448; 0.8852 0.8643 0.8894"}}, "run_times": ["tighter r²SCAN+rVV10 relaxations of the phases in our DFT code, 12 runs (95 atoms): 48 to 271 s each on 8 vCPUs (AMD EPYC, Intel Xeon).", "one route's r²SCAN+rVV10 relaxations and elastic bands in our DFT code, with starts and steps from PET-MAD, 4 runs (95 atoms): 742 to 1,717 s each on 8 vCPUs (AMD EPYC).", "a search for paths with PET-MAD, and its r²SCAN+rVV10 saddles in our DFT code, 2 runs (95 atoms): 999 to 1,583 s each on 16 vCPUs (AMD EPYC).", "r²SCAN+rVV10 single points in our DFT code, with a search for lower electronic states and Bader charges (95 atoms): 1,358 s on 16 vCPUs (Intel Xeon).", "the phases, bands and saddle relaxed again in r²SCAN, in our DFT code, with steps from PET-MAD (95 atoms): 2,403 s on 8 vCPUs (AMD EPYC).", "tighter r²SCAN relaxations of the phases in our DFT code (95 atoms): 645 s on 8 vCPUs (Intel Xeon).", "r²SCAN single points in our DFT code, with a search for lower electronic states (95 atoms): 326 s on 16 vCPUs (AMD EPYC).", "the phases, bands and saddle relaxed again in PBEsol, in our DFT code, with steps from PET-MAD (95 atoms): 1,527 s on 8 vCPUs (AMD EPYC).", "tighter PBEsol relaxations of the phases in our DFT code (95 atoms): 376 s on 8 vCPUs (Intel Xeon).", "PBEsol single points in our DFT code, with a search for lower electronic states (95 atoms): 270 s on 16 vCPUs (AMD EPYC).", "the phases, bands and saddle relaxed again in LDA, in our DFT code, with steps from PET-MAD (95 atoms): 2,057 s on 8 vCPUs (AMD EPYC).", "tighter LDA relaxations of the phases in our DFT code (95 atoms): 185 s on 8 vCPUs (AMD EPYC).", "LDA single points in our DFT code, with a search for lower electronic states (95 atoms): 241 s on 16 vCPUs (AMD EPYC).", "HSE06 single points in our DFT code, with a search for lower electronic states (95 atoms): 80 s on one H200.", "r²SCAN+rVV10 single points in our DFT code, with a search for lower electronic states and Berry phases (95 atoms): 1,258 s on 16 vCPUs (AMD EPYC).", "r²SCAN single points in our DFT code, with a search for lower electronic states and Berry phases (95 atoms): 1,416 s on 16 vCPUs (AMD EPYC).", "PBEsol single points in our DFT code, with a search for lower electronic states and Berry phases (95 atoms): 983 s on 16 vCPUs (AMD EPYC).", "LDA single points in our DFT code, with a search for lower electronic states and Berry phases (95 atoms): 777 s on 16 vCPUs (AMD EPYC).", "r²SCAN+rVV10 single points in our DFT code, with a search for lower electronic states, 2 runs (95 atoms): 129 to 130 s each on 16 vCPUs (AMD EPYC)."]}